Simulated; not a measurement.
{"formula": "Mn(CO3)(O2)", "space_group": "P1", "property": "lattice thermal conductivity", "of": {"temperature_K": 300}, "method": {"name": "the phonons' Boltzmann equation with three-phonon, four-phonon and isotope scattering but none by spins, and wave-like tunnelling between branches, on forces from r²SCAN+U+rVV10", "program": "The DFT code, phono3py 4.13 and FourPhonon 1.3, with our own scripts for the force constants", "known_error": "In our tests near 300 K, some in PBEsol, crystals that were too anharmonic for this method or had imaginary modes came out at 0.3 to 4 times the measured value."}, "notes": ["The crystal is taken as perfectly ordered, and any mixing of its elements on one kind of site, as in a solid solution, would usually lower the conductivity, and greatly if their masses differ widely.", "The forces are those of the antiferromagnetic state that was calculated, at 0 K. Heat that the spins carry is left out, and so is their scattering of phonons. That scattering would lower the lattice's part, above all where the spins are disordered. In our test at 300 K, MnF₂, MnO and MnTe, and NiO and Fe₂O₃ with a U, came out at 0.7 to 1.4 times their measured conductivities, but Cr₂O₃ at 3.4 times.", "An element's sites are numbered in the order in which the structure lists them.", "Wavevectors q are in the reciprocal axes of the conventional cell.", "The remaining notes are on the crystal's structure and ground state.", "In our tests on oxides, the gap in r²SCAN with a U missed measured ones by 0.5 eV on average, and was about as often too wide as too narrow.", "r²SCAN+U+rVV10 can choose the wrong magnetic order, or give one to a crystal that really has none."], "caution": "Some of these results are doubtful; see the notes after them.", "structure": {"cell": {"a": 3.316, "b": 4.639, "c": 5.701, "alpha": 80.35, "beta": 98.63, "gamma": 92.58}, "sites": [["Mn", "1a", 0, 0, 0], ["C", "1a", 0.5706, 0.5598, 0.9187], ["O", "1a", 0.1245, 0.0534, 0.3667], ["O", "1a", 0.0059, 0.2591, 0.4449], ["O", "1a", 0.4728, 0.684, 0.0899], ["O", "1a", 0.4967, 0.2811, 0.9223], ["O", "1a", 0.7648, 0.7059, 0.7629]], "relaxed_in": "r²SCAN+U+rVV10 (U = 1.7 eV on Mn)", "starting_structure": "a calculated one from the Alexandria database"}, "values": {}, "ground_state": {"method": "r²SCAN+U+rVV10", "program": "dft", "energy_above_hull_meV_per_atom": 196, "magnetic_order": "antiferromagnetic"}, "notes_on_the_results": {"notes": ["The conductivity isn't settled, since the calculation gives its phonons a mean width of 58.9% of their frequencies, counting none as over 100%, which is too wide for the method, whose limit is 8%. That width may be the method's error, since the crystal has stiff bonds, with phonons up to 1559 cm⁻¹, and where such bonds swing, as in a molecular ion, this method can overstate four-phonon scattering. Without four-phonon scattering, whose calculated rates are unsure once they are so high, the mean width would be 6.5%. The fitted force constants give no imaginary phonon.", "Much of the heat would pass by tunnelling between modes, which this method overestimates in a crystal of weakly bound layers, chains or molecules. The solution itself came to 1.75 W/(m K), as a mean over directions. That and the figures below may be far off, and count as no values. In our tests, crystals that were too anharmonic mostly came out at 0.4 to 0.9 times their measured conductivities, but CuI at 4 times. The force constants were fitted to the forces in 142 randomly displaced supercells, with Born charges found by perturbation theory with PBEsol+U, on the crystal as relaxed in that, with a U of 3.9 eV on Mn.", "By direction, the solution came to 1.24 W/(m K) along a, 2.98 along b and 1.68 along c, and its principal values are 0.45, 1.05 and 3.74. The lowest lies 37° from the normal to a and b. The lowest isn't settled, since much of it is tunnelling between modes, which this method overestimates across weakly bound layers or chains.", "The heat capacity is 2.32 MJ/(m³ K). In displacements as large as classical thermal motion's, the cubic forces are 16% of the harmonic ones. The strongest bonds set that figure, which says little of a loosely held atom. Over all the modes, most of which carry little heat, the phonons' widths are on average 58.9% of their frequencies, and would be 6.5% without four-phonon scattering. Four-phonon collisions make 54% of the scattering of those that carry the heat.", "Half of the heat is carried by phonons below 40 cm⁻¹, and nine tenths below 339, in a spectrum that reaches 1559 and whose widest gap runs from 1075 to 1323. Half is carried by free paths of over 2.7 nm, in modes that hold 0.45% of the heat capacity. Half is carried by phonons that are faster than 2.8 km/s, and half by those that live longer than 0.87 ps. These medians follow whichever modes still carry the heat, so more scattering can raise them.", "By frequency, in steps of 50 cm⁻¹ from zero, the shares of the heat are 59, 10, 0, 3, 14, 2, 3 and 6%, with 2% above 400. By branch, counted from the lowest at each wavevector, the first 6 carry 27, 28, 14, 0, 0 and 0%, and the other 15 together 30%.", "These are the 8 modes with the largest shares of the heat on this mesh of 1,683 wavevectors, each with its number of equivalent wavevectors, its frequency, speed and lifetime, and their joint share: branch 1 at q = (1/17, 0, 0), ×2, 3 cm⁻¹, 7.2 km/s, 7.2 ps, 15.1%; branch 2 at q = (1/17, 0, 0), ×2, 18 cm⁻¹, 3.5 km/s, 5.3 ps, 2.6%; branch 3 at q = (1/17, 0, 0), ×2, 32 cm⁻¹, 4.5 km/s, 2.5 ps, 2.1%; branch 2 at q = (0, 1/11, 0), ×2, 20 cm⁻¹, 3.0 km/s, 4.1 ps, 1.7%; branch 2 at q = (1/17, 0, −1/9), ×2, 24 cm⁻¹, 3.8 km/s, 2.7 ps, 1.6%; branch 2 at q = (0, 0, 1/9), ×2, 13 cm⁻¹, 2.1 km/s, 6.9 ps, 1.4%; branch 3 at q = (0, 0, 1/9), ×2, 19 cm⁻¹, 2.8 km/s, 3.4 ps, 1.2%; branch 3 at q = (0, 1/11, 0), ×2, 40 cm⁻¹, 5.5 km/s, 0.86 ps, 1.2%. The modes nearest Γ also stand for the longer waves that the mesh misses, so their shares, and those of the lowest frequencies, depend on the mesh. The four-phonon rates are sampled at random, so the lifetime and share of a mode that is scattered mostly that way can be far off.", "It would be 49% higher without four-phonon scattering, the same with one isotope of each element, and the same by relaxation times. Tunnelling between modes gives 86% of it, or 1.5 W/(m K), which is left out of the shares of the heat above. Our own correction for the longest sound waves, which phono3py's mesh samples poorly, gives 2% of the conductivity. In grains of 100 nm, whose walls scatter every phonon, it is 1.73 W/(m K), or 99% as much. That includes 1.5 W/(m K) of tunnelling, which was calculated again with the walls' scattering added to the modes' widths. Of the heat in those grains, tunnelling aside, half is carried below 46 cm⁻¹ and nine tenths below 349, and the lowest three branches carry 66%. Tunnelling isn't calculated again for the mean values without four-phonon scattering and with one isotope of each element, but is held at 1.5 W/(m K).", "By the fitted force constants, the lowest optical mode at Γ is 87 cm⁻¹, with 85% of its kinetic energy on O (68% on O2 and 12% on O1) and 13% on Mn; and the lowest mode of the waves that double the cell, at q = (0, 0, 1/2), is 25 cm⁻¹, with 52% of its kinetic energy on O (12% on O4 and 11% on O3) and 40% on Mn. Under 40 cm⁻¹ the fit can be off by tens of cm⁻¹, and can hide a weak instability. A mode can be low because its atoms are heavy, so these shares needn't show which atom is held most loosely.", "At 300 K its phonons are strongly damped. Heat then also shifts their frequencies, which is left out, and can change the value by a third or more. The widths and the four-phonon share may be too high, and the conductivity too low, since the crystal has stiff bonds, with phonons up to 1559 cm⁻¹, and where such bonds swing, as in a molecular ion, this method can overstate four-phonon scattering.", "Its harmonic spectrum, by frozen waves, leaves it unsettled whether any mode is imaginary.", "The remaining notes are on the crystal's structure and ground state.", "The crystal's relaxation moved far from the starting structure.", "The crystal holds O₂ or O₃ units that are hardly reduced. They gain from oxygen's fitted energy without having reacted, so it looks more stable than it is."]}, "run_times": {"this_property": ["Drawing of randomly displaced supercells: 2 s on 4 vCPUs (AMD EPYC).", "r²SCAN+U+rVV10 single point, 146 runs (spin-polarised): from 9 s (42 atoms, 10 k-points) to 82 s (70 atoms, 10 k-points) on 16 vCPUs, summing to 50 min.", "PBEsol+U single point (14 atoms, 63 k-points, spin-polarised): 26 s on 4 vCPUs (Intel Xeon).", "PBEsol+U relaxation, 3 runs (14 atoms, spin-polarised): from 8 s (60 k-points, 2 steps) to 25 s (63 k-points, 14 steps) on 16 vCPUs (AMD EPYC), summing to 52 s.", "PBEsol+U single point with band energies, 2 runs (14 atoms, 200 k-points, spin-polarised): 17 s (bands at 36 k-points) and 19 s (bands at 149 k-points) on 16 vCPUs (AMD EPYC).", "PBEsol+U DFPT permittivity and Born charges with their ground state (14 atoms, 120 k-points, further k-points of its own for the field's response, spin-polarised): 69 s on 16 vCPUs (Intel Xeon).", "phono3py and FourPhonon, phonon Boltzmann transport with three-phonon scattering and randomly sampled four-phonon processes, after a fit of force constants to given forces (7 atoms, 1,683 three-phonon q-points): 9.7 min on 16 vCPUs (AMD EPYC).", "Together these used 17 vCPU-hours."]}}